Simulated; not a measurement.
{"formula": "Mn2FeRu", "space_group": "F-43m", "property": "Mössbauer parameters", "of": {"nucleus": "99Ru"}, "method": {"name": "r²SCAN", "program": "dft", "known_error": "In our tests its isomer shifts missed 11 measured ones by 0.06 mm/s on average, of a range of 1.9."}, "notes": ["The parameters are for atoms at rest. Velocities are for the γ ray of 89.4 keV. The coupling is eQVzz, for the excited level's tabulated quadrupole moment Q of +231 mb (Stone, IAEA, INDC(NDS)-0833, 2021).", "The hyperfine field rests on the calculated magnetic order, leaves out its orbital and dipolar parts, which can be as large, and isn't given as a value. In our tests on two oxides, with parallel spins, it was 0.9 and 2.9 times the measured one.", "The isomer shift is against Ru metal, from the density at the nucleus by a straight line that is fitted to the measured shifts of 11 sites. Four of those are complex ions, which we calculated in salts of our own choice. We haven't compared this nucleus's calculated couplings with measured ones.", "The gradients are those of the magnetic state, whose order, uneven filling of the orbitals or slight distortion can give a site a gradient or an asymmetry that the structure's symmetry forbids.", "The remaining notes are on the crystal's structure and ground state.", "r²SCAN puts the magnetic metals Cr, Fe and Co too low in energy beside many of their compounds, so one that has been made can seem unstable, most of all where that element is among its competing phases.", "r²SCAN can give a metal moments that are too large, or that the real one lacks, and can choose the wrong order.", "r²SCAN's large moments on Mn made several metals' volumes over 5% too large in our tests."], "caution": "The crystal's structure or ground state is in some doubt; see the notes after the results.", "structure": {"cell": {"a": 6.017}, "sites": [["Mn", "4a", 0, 0, 0], ["Mn", "4c", 0.25, 0.25, 0.25], ["Fe", "4b", 0.5, 0.5, 0.5], ["Ru", "4d", 0.75, 0.75, 0.75]], "relaxed_in": "r²SCAN", "starting_structure": "a calculated one from the Alexandria database"}, "values": {"sites": {"Ru": {"isomer_shift_mm_per_s": -0.06, "quadrupole_coupling_mm_per_s": 0.27, "Vzz_1e21_V_per_m2": 3.52, "asymmetry": 0, "Vzz_axis": "along ⟨111⟩ (along its bonds to Fe and Mn)", "contact_hyperfine_field_T": null}}}, "ground_state": {"method": "r²SCAN", "program": "dft", "energy_above_hull_meV_per_atom": 108, "magnetic_order": "antiferromagnetic"}, "notes_on_the_results": {"notes": ["At Ru the calculation gives a contact hyperfine field of size 0.2 T.", "By Löwdin's projections, Ru's d orbitals hold 7.61 electrons, and dxy + dx²−y² − (dxz + dyz)/2 − dz² is +0.12, with z along the axis of Vzz. These counts move charge from anions to cations, so they compare only between sites with like neighbours, and to about 0.03 electron. A positive imbalance makes Vzz more positive, but uneven p orbitals, which aren't counted, often outweigh it.", "The structure's symmetry would allow no gradient at Ru, but the magnetic order, or a distortion too slight to be shown, breaks that symmetry.", "The remaining notes are on the crystal's structure and ground state.", "The crystal's relaxation moved far from the starting structure.", "The crystal's relaxation began in space group I-4m2 with 4 atoms in the primitive cell, and ended within 0.03 Å of the higher symmetry of space group F-43m.", "In its magnetic order, a distortion strains the crystal by up to 1.8% and shifts atoms by up to 0.03 Å, which is averaged out in the structure that is given."]}, "run_times": {"this_property": ["r²SCAN single point with electric field gradients, 2 runs (8 atoms, spin-polarised): 43 s (2,048 k-points) and 69 s (4,000 k-points) on 16 vCPUs (AMD EPYC).", "r²SCAN single point (8 atoms, 2,048 k-points, spin-polarised): 54 s on 16 vCPUs (AMD EPYC).", "Together these used 44 vCPU-minutes."]}}